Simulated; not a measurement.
{"formula": "MnNi2Zn", "space_group": "Fm-3m", "property": "plasma frequency and Fermi velocity", "method": {"name": "r²SCAN", "program": "The DFT code and BoltzTraP2 26.3.1", "known_error": "In our tests on 28 metals, its plasma frequencies missed the measured ones by 13% in the median and were mostly too high, most of all in the magnets Fe and FeSn, at 1.7 and 2.6 times the measured."}, "notes": ["BoltzTraP2 interpolated the bands from 145 irreducible k-points. The sums over the Fermi surface are at 300 K, without spin–orbit coupling. The plasma frequency is Drude's, unscreened. All electrons are taken to have one mean free path λ, which isn't calculated. Correlations that make electrons heavier are left out.", "These are the figures of the magnetic order that is given, and can change much with that order.", "The remaining notes are on the crystal's structure and ground state.", "r²SCAN can give a metal moments that are too large, or that the real one lacks, and can choose the wrong order."], "caution": "The crystal's structure or ground state is in some doubt; see the notes after the results.", "structure": {"cell": {"a": 5.751}, "sites": [["Mn", "4a", 0, 0, 0], ["Ni", "8c", 0.25, 0.25, 0.25], ["Zn", "4b", 0.5, 0.5, 0.5]], "relaxed_in": "r²SCAN", "starting_structure": "a calculated one from the Open Quantum Materials Database"}, "values": {"plasma_frequency_eV": 6.41, "rms_fermi_velocity_1e5_m_per_s": 8.63, "resistivity_times_mean_free_path_1e-16_ohm_m2": 11.3, "spin_polarisation_of_current_percent": 88}, "ground_state": {"method": "r²SCAN", "program": "dft", "energy_above_hull_meV_per_atom": 0, "magnetic_order": "ferromagnetic"}, "notes_on_the_results": {"notes": ["The mean plasma frequency is 6.21 eV for the majority spin and 1.60 eV for the minority spin, which add in squares. In these sums the two spins have 0.16 and 0.09 states per eV and atom, with root-mean-square velocities of 10.4 and 3.61 × 10⁵ m/s. With one relaxation time, the current's spin polarisation is 88%, in favour of the majority spin.", "The remaining notes are on the crystal's structure and ground state.", "The crystal's relaxation moved far from the starting structure.", "The crystal's relaxation began in space group I4/mmm with 4 atoms in the primitive cell, and ended within 0.03 Å of the higher symmetry of space group Fm-3m."]}, "run_times": {"this_property": ["r²SCAN single point with band energies, 3 runs (4 atoms, 16×16×16 k-mesh, spin-polarised): from 13 s (bands at 72 k-points) to 19 s (bands at 320 k-points) on 4 vCPUs (AMD EPYC), summing to 48 s.", "BoltzTraP2, band interpolation and Boltzmann transport, 2 runs (4 atoms, 8 bands): 11 s (72 irreducible k-points) and 12 s (145 irreducible k-points) on 4 vCPUs (AMD EPYC).", "Together these used 4.7 vCPU-minutes."]}}